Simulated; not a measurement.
{"formula": "Rb5Br4Cl", "space_group": "I4/mmm", "property": "relaxed structure and formation energy", "method": {"name": "r²SCAN+rVV10", "program": "dft"}, "notes": ["A learned potential took the relaxation's first steps, and DFT finished it. No distortion of lower symmetry was looked for, except any that an order of spins or orbitals brings, so the crystal may be unstable against one.", "The hull is built from a list of measured and predicted phases of these elements, in the same method. Most of those were relaxed by a learned potential and then loosely by DFT, which in a few left the potential's cell as it was.", "A label such as Rb1 counts that element's sites, in the structure's order.", "The formation energy is relative to bcc Rb, solid Br₂ and Cl₂ molecules.", "The gap of a halide in r²SCAN+rVV10 is typically 25 to 35% too narrow, by our tests."], "values": {"formation_energy_eV_per_atom": -2.036, "energy_above_hull_meV_per_atom": 8, "cohesive_energy_eV_per_atom": 3.18, "band_gap_eV": 4.89, "gap_is_direct": true, "least_direct_gap_eV": 4.89, "density_g_per_cm3": 3.32, "volume_Å3_per_atom": 39.16, "magnetic_order": "none", "dimensions_of_bonding": 3, "is_polar": false, "nearest_neighbours_Å": {"Rb–Cl": 3.3, "Rb–Br": 3.37}, "neighbours": {"Rb1": "2 Br at 3.37 Å and 4 Cl at 3.40 Å [RbBr₂Cl₄ octahedron]", "Rb2": "6 Br (4 at 3.40, 1 at 3.41 and 1 at 3.43 Å) [RbBr₆ octahedron]", "Rb3": "1 Cl at 3.30 Å and 5 Br (4 at 3.40 and 1 at 3.45 Å) [RbClBr₅ octahedron]", "Br1": "6 Rb (1 at 3.37, 4 at 3.40 and 1 at 3.41 Å)", "Br2": "6 Rb (4 at 3.40, 1 at 3.43 and 1 at 3.45 Å)", "Cl": "6 Rb (2 at 3.30 and 4 at 3.40 Å)"}, "lowest_mixture_of_other_formulas": [{"formula": "RbBr", "space_group": "Pm-3m", "share_of_atoms": 0.8, "formation_energy_eV_per_atom": -1.985, "structure_is_from": "the Materials Project"}, {"formula": "RbCl", "space_group": "Pm-3m", "share_of_atoms": 0.2, "formation_energy_eV_per_atom": -2.282, "structure_is_from": "the Materials Project"}], "energy_above_that_mixture_meV_per_atom": 8}, "structure": {"cell": {"a": 4.805, "c": 33.927}, "sites": [["Rb", "2a", 0, 0, 0], ["Rb", "4e", 0, 0, 0.2], ["Rb", "4e", 0, 0, 0.4027], ["Br", "4e", 0, 0, 0.0994], ["Br", "4e", 0, 0, 0.3011], ["Cl", "2b", 0, 0, 0.5]], "relaxed_in": "r²SCAN+rVV10", "before_relaxation": {"source": "a calculated one from the Alexandria database", "space_group": "I4/mmm", "cell": {"a": 4.917, "c": 34.691}, "sites": [["Rb", "2a", 0, 0, 0], ["Rb", "4e", 0, 0, 0.1995], ["Rb", "4e", 0, 0, 0.4039], ["Br", "4e", 0, 0, 0.0996], ["Br", "4e", 0, 0, 0.3008], ["Cl", "2b", 0, 0, 0.5]]}}, "notes_on_the_results": {"notes": ["The RbBr in the mixture lies 3 meV per atom below its usual form, which is in space group Fm-3m (COD 9009737).", "The RbCl in the mixture lies 5 meV per atom below its usual form, which is in space group Fm-3m (COD 9009736).", "Another structure of this formula, one from Alexandria in space group Immm, lies 1 meV per atom below the crystal, which counts as a tie, and has nearly the same volume.", "No moments survive from a start with parallel spins.", "The band gap is direct, at Γ."], "on_the_method": {"known_error": "On compounds with a large volume per atom in our tests, it missed measured formation enthalpies by 0.06 eV per atom and volumes by 1.7% on average. Its competing phases and elements may have used any of our builds. Put on one zero, their energies agreed within 0.13 meV per atom in nine of ten, but about one magnetic run in fifty ended in another state."}}, "run_times": {"relaxation_and_ground_state": ["The learned potential PET-MAD, first guess at the structure, which DFT may not use (10 atoms): 15 s on 4 vCPUs (AMD EPYC).", "r²SCAN+rVV10 single point (10 atoms, 25 k-points, spin-polarised): 12 s on 4 vCPUs (AMD EPYC).", "r²SCAN+rVV10 relaxation (10 atoms, 25 k-points, 5 steps): 11 s on 4 vCPUs (AMD EPYC).", "r²SCAN+rVV10 relaxation (10 atoms, 128 k-points, 2 steps): 7 s on 16 vCPUs (AMD EPYC).", "r²SCAN+rVV10 single point with band energies, 2 runs (10 atoms, 25 k-points): 7 s (bands at 4 k-points) and 16 s (bands at 31 k-points) on 4 vCPUs (AMD EPYC).", "Together these used 5.9 vCPU-minutes."]}}